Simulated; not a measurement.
{"formula": "SrMnSeO6", "space_group": "P312", "property": "magnetic ordering temperature, exchange couplings and magnons", "method": {"name": "r²SCAN+U (U = 1.7 eV on Mn) fit to collinear orders' energies, with a classical Monte Carlo", "program": "The DFT code and UppASD 6.0.2", "known_error": "On oxides and fluorides with a U it was mostly too low, and came within a quarter of the measured ordering temperature for 7 of 9 in our first test but only 1 of 11 in a second, where it gave 0.1 to 2 times the measured one, and it was far too high for a ferromagnetic iodide."}, "notes": ["These values belong to the calculated collinear order, which may well not be the real one, and another order would have others.", "The couplings are from the energies of collinear orders, with the relaxed crystal held. 16 runs were made, in cells of up to 36 atoms. The k-meshes have 20 to 48 points.", "The model leaves out anisotropy, which can hold a collinear order against a small gain.", "The Curie–Weiss temperature is much rougher than an ordering temperature, and can have the wrong sign where couplings compete.", "A coupling's neighbours are the number of such pairs that an atom of its first site has, on average.", "With the same couplings, quantum spins S would have mean-field and Curie–Weiss temperatures (S + 1)/S times as large as these classical ones.", "With a U the couplings and magnons may still be too strong. Classical spins order too low, which can hide that in the temperature.", "The remaining notes are on the crystal's structure and ground state.", "In our tests on oxides, the gap in r²SCAN with a U missed measured ones by 0.5 eV on average, and was about as often too wide as too narrow.", "r²SCAN+U can choose the wrong magnetic order, or give one to a crystal that really has none."], "caution": "Some of these results are doubtful; see the notes after them.", "structure": {"cell": {"a": 4.91, "c": 5.411}, "sites": [["Sr", "1a", 0, 0, 0], ["Mn", "1d", "1/3", "2/3", 0.5], ["Se", "1f", "2/3", "1/3", 0.5], ["O", "6l", 0.3873, 0.0145, 0.6902]], "relaxed_in": "r²SCAN+U (U = 1.7 eV on Mn)", "starting_structure": "a calculated one, made by putting other elements into a structure from the Materials Project or the Crystallography Open Database and relaxing it with the learned potential PET-OMat"}, "values": {"neel_temperature_K": null, "mean_field_temperature_K": null, "curie_weiss_temperature_K": -6.2, "model_keeps_the_order": false, "magnon_bandwidth_meV": null, "mean_spins_with_what_they_induce_μB": {"Mn": 3.0}, "chief_couplings": [{"pair": "Mn–Mn", "distance_Å": 4.91, "neighbours": 6, "spins": "67% opposed", "J_meV": -0.25}, {"pair": "Mn–Mn", "distance_Å": 7.31, "neighbours": 6, "spins": "67% opposed", "J_meV": -0.01}, {"pair": "Mn–Mn", "distance_Å": 8.51, "neighbours": 6, "spins": "67% opposed", "J_meV": -0.01}]}, "ground_state": {"method": "r²SCAN+U", "program": "dft", "energy_above_hull_meV_per_atom": 81, "magnetic_order": "antiferromagnetic"}, "notes_on_the_results": {"notes": ["They are fitted to E = −Σ J e·e over pairs of unit vectors, so a positive J favours parallel spins. There are 5 couplings, out to 8.5 Å, which take in those of longer bonds. Of the couplings, 2 are too small to tell from none, and taken as none. The fit misses the energies by 0.01 meV per spin, where those energies span 1.1 meV per spin.", "All of one atom's couplings add up to: Mn +0.54 meV. In such a sum each counts as positive where it favours this order. In the model, parallel spins lie 1.1 meV per spin above this order, with the structure held.", "Cooled in UppASD, the model ends in a spiral or canted state, 0.11 meV per spin below this order. That gain is 28.5% of the cooled state's energy. In that state the Mn–Mn pairs at 4.91 Å that are parallel in this order have a mean cosine of −0.50, and the Mn–Mn pairs at 4.91 Å that are opposed in this order have a mean cosine of −0.50.", "In a classical Monte Carlo (UppASD) the cooled state orders at 1.2 K, against 2.9 K in mean field. Since that state isn't the collinear order that was calculated, neither of its temperatures is given as a value."]}, "run_times": {"this_property": ["r²SCAN+U single point, 6 runs (18 atoms, spin-polarised): from 18 s (48 k-points) to 32 s (40 k-points) on 4 vCPUs (AMD EPYC), summing to 2.5 min.", "r²SCAN+U single point, 10 runs (36 atoms, spin-polarised): from 17 s (24 k-points) to 36 s (30 k-points) on 16 vCPUs, summing to 3.4 min.", "UppASD, classical Heisenberg Monte Carlo temperature scan with the model's ground state (2 spins and 18 couplings per cell, supercells of some thousands of spins): 74 s on 16 vCPUs (Intel Xeon).", "Together these used 85 vCPU-minutes."]}}